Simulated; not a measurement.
{"formula": "C11H12BrClN2O2", "space_group": "P-1", "property": "Bader charges", "method": {"name": "r²SCAN+rVV10, with Bader's analysis of the density", "program": "our DFT code", "known_error": "In our tests on over 100 crystals, our DFT code's and VASP's mean charges of an element differed by 0.01 e in the median, and by about 0.3 e at most, in perchlorates, where our DFT code's match a calculation with all the electrons."}, "notes": ["Sites are numbered by element in the order of the structure's list, and are given only where an element's atoms differ by 0.05 e or more.", "A Bader charge is not an oxidation state: in a salt it's usually smaller, and in an alloy it also counts how the atoms share the space.", "Our own script averages the atoms' charges, and gives any maximum of the density on a bond between two like atoms of a non-metal or metalloid to those atoms.", "The remaining notes are on the crystal's structure and ground state.", "In a crystal of molecules, the gap in r²SCAN+rVV10 was typically 35 to 45% narrower than by G₀W₀ in our tests."], "caution": "The crystal's structure or ground state is in some doubt; see the notes after the results.", "structure": {"cell": {"a": 6.58, "b": 7.146, "c": 13.924, "alpha": 99.75, "beta": 98.08, "gamma": 105.44}, "sites": [["C", "2i", 0.011, 0.3775, 0.3349], ["C", "2i", 0.1123, 0.3717, 0.7401], ["C", "2i", 0.169, 0.4889, 0.8476], ["C", "2i", 0.2161, 0.1868, 0.9078], ["C", "2i", 0.2114, 0.3841, 0.927], ["C", "2i", 0.2194, 0.6883, 0.566], ["C", "2i", 0.2588, 0.0957, 0.9855], ["C", "2i", 0.2529, 0.4897, 0.0255], ["C", "2i", 0.2617, 0.5446, 0.611], ["C", "2i", 0.2981, 0.2039, 0.0824], ["C", "2i", 0.2978, 0.4011, 0.1036], ["H", "2i", 0.0494, 0.7332, 0.2724], ["H", "2i", 0.0327, 0.1697, 0.4214], ["H", "2i", 0.1417, 0.376, 0.2966], ["H", "2i", 0.1886, 0.1014, 0.8325], ["H", "2i", 0.2254, 0.2888, 0.7239], ["H", "2i", 0.26, 0.9426, 0.97], ["H", "2i", 0.2525, 0.6434, 0.0401], ["H", "2i", 0.2928, 0.7577, 0.5115], ["H", "2i", 0.2889, -0.0146, 0.4117], ["H", "2i", 0.3344, 0.4863, 0.1795], ["H", "2i", 0.3047, 0.1023, 0.5183], ["H", "2i", 0.3808, 0.4665, 0.6064], ["O", "2i", 0.1717, 0.6624, 0.8649], ["O", "2i", 0.207, 0.0479, 0.4536], ["N", "2i", 0.05, 0.7344, 0.6012], ["N", "2i", 0.1146, 0.5041, 0.6719], ["Br", "2i", 0.3559, 0.0764, 0.1876], ["Cl", "2i", 0.4585, 0.7948, 0.3446]], "relaxed_in": "r²SCAN+rVV10", "starting_structure": "a measured one from the Crystallography Open Database"}, "values": {"mean_charges_e": {"C": 0.28, "H": 0.24, "O": -1.22, "N": -1.35, "Br": -0.06, "Cl": -0.77}, "charges_of_unlike_sites_e": {"C1": 1.12, "C2": 0.29, "C3": 1.02, "C4": -0.03, "C5": -0.02, "C6": 0.43, "C7": 0.02, "C8": -0.01, "C9": 0.37, "C10": -0.12, "C11": 0.01, "H1": 0.12, "H2": 0.57, "H3": 0.17, "H4": 0.07, "H5": 0.12, "H6": 0.13, "H7": 0.09, "H8": 0.16, "H9": 0.6, "H10": 0.08, "H11": 0.6, "H12": 0.16, "O1": -1.19, "O2": -1.25}, "mean_basin_volumes_Å3": {"C": 9.9, "H": 5.0, "O": 18.5, "N": 12.9, "Br": 36.3, "Cl": 33.6}}, "ground_state": {"method": "r²SCAN+rVV10", "program": "our DFT code", "energy_above_hull_meV_per_atom": 255, "magnetic_order": "none"}, "notes_on_the_results": {"notes": ["The remaining notes are on the crystal's structure and ground state.", "The crystal's relaxation moved far from the starting structure.", "Its volume ends 6% smaller than in the measured structure from which it began. The calculation leaves out thermal and zero-point expansion."]}, "run_times": {"this_property": ["Our DFT code, r²SCAN+rVV10 single point with Bader charges (58 atoms, 80 k-points): 44 s on 16 vCPUs (Intel Xeon)."]}}